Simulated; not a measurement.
{"formula": "Si", "space_group": "Cm", "property": "electric field gradients and quadrupole couplings", "method": {"name": "r²SCAN", "program": "dft", "known_error": "In our tests on 74 crystals, 83 quadrupole couplings of various elements lay typically 10% from the measured ones, and within 25% four times in five, though small ones can be far off."}, "notes": ["The gradients are for atoms at rest. Vzz is the tensor's principal value of largest size. A site's number counts its element's sites in the structure's order.", "The remaining notes are on the crystal's structure and ground state.", "The gap in r²SCAN is typically 20 to 30% too narrow, by our tests."], "caution": "Some of these results are doubtful; see the notes after them.", "values": {"sites": {"Si1": {"Vzz_1e21_V_per_m2": 1.18, "asymmetry": 0.44, "Vzz_axis": "along b"}, "Si2": {"Vzz_1e21_V_per_m2": 0.95, "asymmetry": 0.9, "Vzz_axis": "along b"}, "Si3": {"Vzz_1e21_V_per_m2": 1.04, "asymmetry": 0.34, "Vzz_axis": "along b"}, "Si4": {"Vzz_1e21_V_per_m2": -1.18, "asymmetry": 0.79, "Vzz_axis": "at 38° to its shortest bond (to Si)"}, "Si5": {"Vzz_1e21_V_per_m2": 0.56, "asymmetry": 0.97, "Vzz_axis": "at 64° to its shortest bond (to Si)"}, "Si6": {"Vzz_1e21_V_per_m2": 0.85, "asymmetry": 0.4, "Vzz_axis": "at 76° to its shortest bond (to Si)"}, "Si7": {"Vzz_1e21_V_per_m2": 0.9, "asymmetry": 0.94, "Vzz_axis": "at 87° to its shortest bond (to Si)"}, "Si8": {"Vzz_1e21_V_per_m2": 0.91, "asymmetry": 0.86, "Vzz_axis": "towards a neighbouring Si"}, "Si9": {"Vzz_1e21_V_per_m2": 0.92, "asymmetry": 0.28, "Vzz_axis": "at 63° to its shortest bond (to Si)"}, "Si10": {"Vzz_1e21_V_per_m2": 1.27, "asymmetry": 0.52, "Vzz_axis": "at 70° to its shortest bond (to Si)"}}}, "structure": {"cell": {"a": 8.826, "b": 11.481, "c": 7.56, "beta": 116.57}, "sites": [["Si", "2a", 0, 0, 0], ["Si", "2a", 0.0192, 0, 0.4763], ["Si", "2a", 0.162, 0, 0.8235], ["Si", "2a", 0.2074, 0, 0.3316], ["Si", "4b", 0.0361, 0.3962, 0.7708], ["Si", "4b", 0.0605, 0.3997, 0.2595], ["Si", "4b", 0.3152, 0.3439, 0.9853], ["Si", "4b", 0.3316, 0.3435, 0.3134], ["Si", "4b", 0.3723, 0.1502, 0.9343], ["Si", "4b", 0.4117, 0.154, 0.4353]], "relaxed_in": "r²SCAN", "starting_structure": "a calculated one from the Open Quantum Materials Database"}, "ground_state": {"method": "r²SCAN", "program": "dft", "energy_above_hull_meV_per_atom": 87, "magnetic_order": "none"}, "notes_on_the_results": {"notes": ["By Löwdin's projections, Si1's p orbital along the axis of Vzz holds 0.92 electrons, and the two across it 0.93 each on average; Si10's p orbital along the axis of Vzz holds 0.93 electrons, and the two across it 0.93 each on average; Si4's p orbital along the axis of Vzz holds 0.92 electrons, and the two across it 0.92 each on average. These counts move charge from anions to cations, so they compare only between sites with like neighbours, and to about 0.03 electron. In our tests an imbalance of under 0.2 electron followed the gradient poorly.", "Where the asymmetry is near 1, Vzz's sign and axis say little.", "The remaining notes are on the crystal's structure and ground state.", "Another structure of this formula, a measured one (COD 4104917) in space group Fd-3m, lies 87 meV per atom below the crystal."]}, "run_times": {"this_property": ["r²SCAN single point with electric field gradients (16 atoms, 5×5×5 k-mesh): 9 s on 16 vCPUs (Intel Xeon).", "r²SCAN single point (16 atoms, 5×5×5 k-mesh): 14 s on 16 vCPUs (Intel Xeon).", "Together these used 6.1 vCPU-minutes."]}}